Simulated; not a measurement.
{"formula": "CaCu5In7", "space_group": "Imm2", "property": "electric field gradients and quadrupole couplings", "method": {"name": "r²SCAN", "program": "dft", "known_error": "In our tests on 74 crystals, 83 quadrupole couplings of various elements lay typically 10% from the measured ones, and within 25% four times in five, though small ones can be far off."}, "notes": ["The gradients are for atoms at rest. Vzz is the tensor's principal value of largest size. A coupling is the size of eQVzz/h, for the isotope's tabulated quadrupole moment Q (Stone, IAEA, INDC(NDS)-0833, 2021). A site's number counts its element's sites in the structure's order.", "Spin–orbit coupling is left out, which can move the gradients at and beside In. In our tests it moved some heavy elements' by next to nothing, and Bi's in Bi₂Se₃ by over half."], "caution": "Some of these results are doubtful; see the notes after them.", "structure": {"cell": {"a": 5.55, "b": 9.382, "c": 9.383}, "sites": [["Ca", "2a", 0, 0, 0], ["Cu", "2b", 0, 0.5, 0.2663], ["Cu", "8e", 0.2431, 0.2436, 0.7521], ["In", "2a", 0, 0, 0.3465], ["In", "2a", 0, 0, 0.6656], ["In", "2b", 0, 0.5, 0.7333], ["In", "4d", 0, 0.3031, 0.4889], ["In", "4d", 0, 0.3383, 0.0159]], "relaxed_in": "r²SCAN", "starting_structure": "a calculated one from the Alexandria database"}, "values": {"sites": {"Ca": {"Vzz_1e21_V_per_m2": 0.33, "asymmetry": 0.59, "isotope": "43Ca", "quadrupole_coupling_size_MHz": 0.328, "highest_NQR_line_MHz": 0.068}, "Cu1": {"Vzz_1e21_V_per_m2": 2.05, "asymmetry": 0.49, "Vzz_axis": "along c", "isotope": "63Cu", "quadrupole_coupling_size_MHz": 10.9, "highest_NQR_line_MHz": 5.66}, "Cu2": {"Vzz_1e21_V_per_m2": 1.45, "asymmetry": 0.77, "Vzz_axis": "at 38° to its shortest bond (to In)", "isotope": "63Cu", "quadrupole_coupling_size_MHz": 7.71, "highest_NQR_line_MHz": 4.22}, "In1": {"Vzz_1e21_V_per_m2": -6.25, "asymmetry": 0.96, "isotope": "115In", "quadrupole_coupling_size_MHz": 117, "highest_NQR_line_MHz": 17.9}, "In2": {"Vzz_1e21_V_per_m2": 4.25, "asymmetry": 0.25, "isotope": "115In", "quadrupole_coupling_size_MHz": 79.3, "highest_NQR_line_MHz": 13.2}, "In3": {"Vzz_1e21_V_per_m2": 6.61, "asymmetry": 0.01, "isotope": "115In", "quadrupole_coupling_size_MHz": 123, "highest_NQR_line_MHz": 20.6}, "In4": {"Vzz_1e21_V_per_m2": 9.43, "asymmetry": 0.25, "isotope": "115In", "quadrupole_coupling_size_MHz": 176, "highest_NQR_line_MHz": 29.2}, "In5": {"Vzz_1e21_V_per_m2": 7.18, "asymmetry": 0.45, "isotope": "115In", "quadrupole_coupling_size_MHz": 134, "highest_NQR_line_MHz": 22.0}}}, "ground_state": {"method": "r²SCAN", "program": "dft", "energy_above_hull_meV_per_atom": 60, "magnetic_order": "none"}, "notes_on_the_results": {"notes": ["At Cu1, a coarser mesh of k-points changes the gradient by 5%.", "At Cu2, a coarser mesh of k-points changes the gradient by 9%.", "By Löwdin's projections, Cu1's d orbitals hold 9.77 electrons, and dxy + dx²−y² − (dxz + dyz)/2 − dz² is +0.01, with z along the axis of Vzz; Cu2's d orbitals hold 9.76 electrons, and dxy + dx²−y² − (dxz + dyz)/2 − dz² is +0.02, with z along the axis of Vzz. These counts move charge from anions to cations, so they compare only between sites with like neighbours, and to about 0.03 electron. A positive imbalance makes Vzz more positive, but uneven p orbitals, which aren't counted, often outweigh it.", "At Ca, In1, In2, In3, In4 and In5, a coarser mesh of k-points may change the gradient by up to a quarter, or by 0.04 × 10²¹ V/m² where it is small.", "Where the asymmetry is near 1, Vzz's sign and axis say little."]}, "run_times": {"this_property": ["r²SCAN single point with electric field gradients, 2 runs (13 atoms): 27 s (360 k-points) and 35 s (768 k-points) on 16 vCPUs.", "r²SCAN single point (13 atoms, 360 k-points): 27 s on 16 vCPUs (AMD EPYC).", "Together these used 24 vCPU-minutes."]}}